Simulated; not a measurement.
{"formula": "Rh3AuZn4", "space_group": "Pmmm", "property": "optical response and colour of a metal", "method": {"name": "r²SCAN", "program": "dft", "known_error": "In our tests on 21 metals, its reflectance near 633 nm missed the measured one by 4 percentage points in the median, but by 19 to 28 in copper, TiN and AuAl₂, and in an earlier test by 38 in VN."}, "notes": ["The spectrum is that of independent particles, without local fields or spin–orbit coupling. The free electrons' damping isn't calculated, but taken as 0.1 eV. The transitions between bands are smeared by 0.1 eV, and their lifetimes, which would smooth peaks and dips, are left out.", "A reflectance is a flat surface's at normal incidence, and the colour is that of its mirror reflection in daylight. They and ε are means over polarisations. The film is free-standing and has that mean ε, and the sunlight is AM1.5G. The sphere is far smaller than the wavelength, and a value for a range is a mean over photon energy.", "The lowest plasmon is taken as the first energy at which ε₁ rises through zero with an ε₂ under 2, or under 5 if that zero is sharp."], "structure": {"cell": {"a": 3.117, "b": 4.202, "c": 8.41}, "sites": [["Rh", "1a", 0, 0, 0], ["Rh", "2r", 0, 0.5, 0.2542], ["Au", "1c", 0, 0, 0.5], ["Zn", "1f", 0.5, 0.5, 0], ["Zn", "1h", 0.5, 0.5, 0.5], ["Zn", "2s", 0.5, 0, 0.2382]], "relaxed_in": "r²SCAN", "starting_structure": "a calculated one from the Alexandria database"}, "values": {"unscreened_plasma_energy_of_free_electrons_eV": 5.23, "least_unscreened_plasma_energy_over_polarisations_eV": 5.03, "polarisation_of_plasmon_and_onset": "none, as they are those of the mean ε", "lowest_plasmon_eV": null, "interband_onset_eV": null, "reflectance_percent": {"450 nm": 53, "550 nm": 56, "633 nm": 56, "650 nm": 57}, "permittivity_at_633_nm": {"ε1": -2.4, "ε2": 21}, "interband_ε2": {"0.5 eV": 48, "0.75 eV": 29, "1 eV": 22, "1.25 eV": 22, "1.5 eV": 22, "2 eV": 20, "3 eV": 12, "5 eV": 7.2}, "plasmonic_quality_−ε1/ε2_at_633_nm": 0.12, "colour_CIELAB": {"L*": 79, "a*": 0, "b*": 2, "C*": 2}, "sunlight_absorbed_by_an_opaque_piece_percent": 40, "daylight_through_a_10_nm_film_percent": 24, "width_of_hyperbolic_range_eV": 0.0, "absorption_of_a_small_sphere_in_water_um2_per_um3": {"400 to 700 nm": 17, "700 to 1350 nm": 6.0}, "mean_interband_ε2_from_800_to_2500_nm": 27}, "ground_state": {"method": "r²SCAN", "program": "dft", "energy_above_hull_meV_per_atom": 7, "magnetic_order": "none"}, "notes_on_the_results": {"notes": ["The DFT code found the electrons' ground state again for the spectrum, with its own PAW datasets, at the structure that an earlier build had relaxed. The spectrum's ε₁ includes, at each photon energy, the part from the empty bands above those that are summed, and from the atoms' cores where their datasets allow that.", "The free electrons' plasma energy is 5.23 eV (5.0 along a, 5.3 along b and 5.4 along c). The mean ε₁ first rises through zero at 4.13 eV, but with an ε₂ of 6.7 that is too damped to count as a plasmon. The mean ε has no plasmon up to 24 eV.", "Up to 8 eV, the mean ε₂ of the transitions between bands has a local peak of 9.2 at 4.8 eV. It is already over 1 at 0.3 eV, the lowest energy that is looked at, so no onset is given.", "At 633 nm, depending on the polarisation, it reflects 58% along a, 56% along b and 55% along c, a contrast of 3 points.", "Between 0.5 and 5 eV, a small sphere of it in water absorbs with its most prominent peak at 4.36 eV, where its cross-section for each volume is 52 μm² per μm³ and ε is −0.97 + 6.6i for the polarisation that absorbs most. By 5 eV that cross-section has risen further, to 63. The sphere's plasmon needs ε₁ near −3.5 and a small ε₂.", "From 3.76 eV to 4.70 eV, ε₁ is negative for one polarisation and positive for another, and that is the widest of several such stretches. But to count as hyperbolic it has to be larger in size than ε₂ in both, and no such range is 0.05 eV wide. Within that stretch it comes nearest at 4.16 eV, where ε is −1.5 + 6.7i along a, 1.2 + 7.0i along b and 0.48 + 6.4i along c."]}, "run_times": {"this_property": ["r²SCAN single point with independent-particle optics (8 atoms, 528 k-points, 51 empty bands, k·p interpolation between 264 of the k-points): 48 s on 16 vCPUs (Intel Xeon)."]}}